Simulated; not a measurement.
{"formula": "Ca2Os2O7", "space_group": "C2", "property": "relaxed structure and formation energy", "method": {"name": "r²SCAN", "program": "dft", "known_error": "On oxides and halides in our tests, it missed measured formation enthalpies by 0.07 eV per atom and volumes by 1% on average. Its competing phases and elements may have used any of our builds. Put on one zero, their energies agreed within 0.13 meV per atom in nine of ten, but about one magnetic run in fifty ended in another state."}, "notes": ["A learned potential took the relaxation's first steps, and DFT finished it. No distortion of lower symmetry was looked for, except any that an order of spins or orbitals brings, so the crystal may be unstable against one.", "The values with spin–orbit coupling rest on a further run, with no atom moved and the spins started along c. All the others leave it out.", "The hull is built from a list of measured and predicted phases of these elements, in the same method. Most of those were relaxed by a learned potential and then loosely by DFT, which in a few left the potential's cell as it was.", "In our tests the cohesive energies of 22 transition metals missed by 0.4 eV per atom on average, and a compound carries its elements' errors in proportion.", "A label such as Ca1 counts that element's sites, in the structure's order.", "The crystal's structure is within 0.1 Å of space group Imm2.", "The formation energy is relative to fcc Ca, hcp Os and O₂ molecules.", "Its gap is called direct or indirect in the zone of the magnetic cell, which is twice as large as the crystal's primitive cell and folds its bands.", "With spin–orbit coupling a gap in r²SCAN is usually too narrow, so it needn't be nearer the real one than the gap without.", "The magnetic orders were compared without spin–orbit coupling, which is strong on Os, and can change which is lowest.", "r²SCAN can choose the wrong magnetic order, or give one to a crystal that really has none."], "caution": "Some of these results are doubtful; see the notes after them.", "values": {"formation_energy_eV_per_atom": -2.02, "energy_above_hull_meV_per_atom": 0, "cohesive_energy_eV_per_atom": 5.68, "band_gap_eV": 0.37, "gap_is_direct": false, "least_direct_gap_eV": 0.45, "density_g_per_cm3": 7.03, "volume_Å3_per_atom": 12.29, "magnetic_order": "antiferromagnetic", "kind_of_order_is_decided_in_this_method": true, "net_moment_μB_per_formula_unit": 0.0, "formation_energy_with_spin_orbit_eV_per_atom": -2.024, "band_gap_with_spin_orbit_eV": 0.0, "dimensions_of_bonding": 3, "is_polar": true, "nearest_neighbours_Å": {"Os–O": 1.88, "Ca–O": 2.22}, "neighbours": {"Ca1": "8 O at 2.36 to 2.86 Å [1 more O at 3.37 Å]", "Ca2": "8 O at 2.22 to 2.93 Å [CaO₈ hexagonal bipyramid]", "Os1 and Os2": "6 O at 1.88 to 1.98 Å [OsO₆ octahedron, angles 82 to 98°]", "O1 and O2": "2 Os at 1.88 to 1.95 Å (134 to 146° apart) and 2 Ca at 2.69 to 2.93 Å", "O3, O4 and O5": "2 Os at 1.92 to 1.98 Å (133 to 140° apart) and 2 Ca at 2.41 to 2.85 Å", "O6": "2 Os at 1.93 and 1.94 Å (139° apart) and 2 Ca at 2.54 and 2.86 Å", "O7 and O8": "1 Os at 1.96 to 1.98 Å and 3 Ca at 2.22 to 2.43 Å"}, "shortest_distances_of_other_pairs_Å": {"Ca–Ca": 3.54, "Ca–Os": 3.55, "Os–Os": 3.59}, "lowest_mixture_of_other_formulas": [{"formula": "CaOs2O6", "space_group": "P-31m", "share_of_atoms": 0.545, "formation_energy_eV_per_atom": -1.658, "structure_is_from": "OQMD"}, {"formula": "Ca4Os2O9", "space_group": "P2_1/c", "share_of_atoms": 0.455, "formation_energy_eV_per_atom": -2.38, "structure_is_by_analogy": true}], "energy_above_that_mixture_meV_per_atom": -34}, "measured": ["Measured at an unlisted temperature, in space group Imma: a = 7.208 Å, b = 10.113 Å and c = 7.377 Å (Reading et al., Journal of Materials Chemistry 12, 2376, 2002; COD 7222203). The relaxed volume is 0.6% larger. The relaxed crystal is less symmetric than the measured one: its cell's shape differs by strains of up to 0.5%, and its atoms are displaced by up to 0.12 Å.", "The measured optical gap is about 0.24 eV, a direct gap, at 20 K, by linear extrapolation of optical conductivity, on a polycrystal, taken here to be of the form with space group Imma (Zheng et al., arXiv:1210.7571, 2012).", "Measured on Ca2Os2O7 (weberite, orthorhombic, Imma): band gap 0.24 eV (20 K, optical reflectance).", "Measured on Ca2Os2O7 (Imma): volume 12.22 Å³/atom (diffraction)."], "structure": {"cell": {"a": 12.431, "b": 7.416, "c": 7.187, "beta": 125.29}, "sites": [["Ca", "4c", 0.0008, 0, 0.2507], ["Ca", "4c", 0.2438, 0.7579, 0.7431], ["Os", "4c", 0.0001, 0.5138, 0.7504], ["Os", "4c", 0.2492, 0.7648, 0.2489], ["O", "2a", 0, 0.439, 0], ["O", "2b", 0, 0.6161, 0.5], ["O", "4c", 0.131, 0.7012, 0.9265], ["O", "4c", 0.1311, 0.7059, 0.3407], ["O", "4c", 0.1316, 0.3343, 0.8296], ["O", "4c", 0.1344, 0.3369, 0.4338], ["O", "4c", 0.1516, 0.9955, 0.1505], ["O", "4c", 0.1575, 0.034, 0.6563]], "relaxed_in": "r²SCAN", "before_relaxation": {"source": "a measured one from the Crystallography Open Database", "space_group": "Imma", "cell": {"a": 7.208, "b": 10.113, "c": 7.377}, "sites": [["Ca", "4a", 0, 0, 0], ["Ca", "4c", 0.25, 0.25, 0.25], ["Os", "4b", 0, 0, 0.5], ["Os", "4d", 0.25, 0.25, 0.75], ["O", "4e", 0, 0.25, 0.8385], ["O", "8h", 0, 0.0963, 0.272], ["O", "16j", 0.2057, 0.1167, 0.5646]]}}, "notes_on_the_results": {"notes": ["The crystal's relaxation began in space group Imma with 22 atoms in the primitive cell, and didn't keep that symmetry.", "Through its 8 O, Ca1 shares edges with 6 Ca and 6 Os. Through its 8 O, Ca2 shares edges with 4 Ca and 6 Os, and corners with 2 Ca and 2 Os. Through its 6 O, Os1 shares edges with 6 Ca, and corners with 6 Os (Os–O–Os 133 to 146°). Through its 6 O, Os2 shares edges with 6 Ca, and corners with 2 Ca and 4 Os (Os–O–Os 133 to 140°).", "Another structure of this formula, one from the Materials Project in space group Ima2, is level with the crystal, and has nearly the same volume.", "Against the structure on which the magnetic orders were first compared, the lowest one's relaxation shifts atoms by up to 0.14 Å.", "With spin–orbit coupling any gap is at most 0.05 eV.", "Without a U, the gap in r²SCAN of a compound with moments on an open d shell can be several times too narrow."]}, "run_times": {"relaxation_and_ground_state": ["r²SCAN single point, 2 runs (22 atoms): 15 s (5×5×5 k-mesh, light settings) and 25 s (45 k-points, spin-polarised) on 4 vCPUs (AMD EPYC).", "r²SCAN single point, 16 runs (spin-polarised): from 9 s (22 atoms, 5×5×5 k-mesh, light settings) to 98 s (44 atoms, 96 k-points) on 16 vCPUs (AMD EPYC), summing to 10 min.", "r²SCAN relaxation, 6 runs (spin-polarised): from 32 s (22 atoms, 144 k-points, 6 steps) to 5.7 min (44 atoms, 75 k-points, 10 steps) on 16 vCPUs (AMD EPYC), summing to 15 min.", "r²SCAN single point with band energies, 3 runs (44 atoms, spin-polarised): from 50 s (24 k-points, bands at 12 k-points) to 3.5 min (96 k-points, bands at 74 k-points) on 16 vCPUs (AMD EPYC), summing to 6.0 min.", "r²SCAN+SOC single point with band energies (44 atoms, 24 k-points, bands at 12 k-points): 9.9 min on 16 vCPUs (AMD EPYC).", "Together these used 11 vCPU-hours."]}}